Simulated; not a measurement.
{"formula": "Pd2Pt5P2", "space_group": "P-1", "property": "optical response and colour of a metal", "method": {"name": "r²SCAN", "program": "dft", "known_error": "In our tests on 21 metals, its reflectance near 633 nm missed the measured one by 4 percentage points in the median, but by 19 to 28 in copper, TiN and AuAl₂, and in an earlier test by 38 in VN."}, "notes": ["The spectrum is that of independent particles, without local fields or spin–orbit coupling. The free electrons' damping isn't calculated, but taken as 0.1 eV. The transitions between bands are smeared by 0.1 eV, and their lifetimes, which would smooth peaks and dips, are left out.", "A reflectance is a flat surface's at normal incidence, and the colour is that of its mirror reflection in daylight. They and ε are means over polarisations. The film is free-standing and has that mean ε, and the sunlight is AM1.5G. The sphere is far smaller than the wavelength, and a value for a range is a mean over photon energy.", "The lowest plasmon is taken as the first energy at which ε₁ rises through zero with an ε₂ under 2, or under 5 if that zero is sharp."], "values": {"unscreened_plasma_energy_of_free_electrons_eV": 4.36, "least_unscreened_plasma_energy_over_polarisations_eV": 3.9, "polarisation_of_plasmon_and_onset": "in the direction in which the crystal conducts best", "lowest_plasmon_eV": null, "interband_onset_eV": null, "reflectance_percent": {"450 nm": 52, "550 nm": 56, "633 nm": 58, "650 nm": 59}, "permittivity_at_633_nm": {"ε1": -3.3, "ε2": 22}, "interband_ε2": {"0.5 eV": 79, "0.75 eV": 50, "1 eV": 36, "1.25 eV": 31, "1.5 eV": 28, "2 eV": 22, "3 eV": 14, "5 eV": 7.8}, "plasmonic_quality_−ε1/ε2_at_633_nm": 0.15, "colour_CIELAB": {"L*": 80, "a*": 0, "b*": 4, "C*": 4}, "sunlight_absorbed_by_an_opaque_piece_percent": 39, "daylight_through_a_10_nm_film_percent": 22, "width_of_hyperbolic_range_eV": 0.0, "absorption_of_a_small_sphere_in_water_um2_per_um3": {"400 to 700 nm": 16, "700 to 1350 nm": 4.7}, "mean_interband_ε2_from_800_to_2500_nm": 42}, "structure": {"cell": {"a": 5.16, "b": 5.159, "c": 5.783, "alpha": 95.37, "beta": 107.49, "gamma": 107.64}, "sites": [["Pd", "2i", 0.4867, 0.7705, 0.6007], ["Pt", "1a", 0, 0, 0], ["Pt", "2i", 0.0964, 0.2646, 0.6271], ["Pt", "2i", 0.3774, 0.7103, 0.0532], ["P", "2i", 0.1179, 0.4277, 0.2579]], "relaxed_in": "r²SCAN", "starting_structure": "a calculated one from the Alexandria database"}, "ground_state": {"method": "r²SCAN", "program": "dft", "energy_above_hull_meV_per_atom": 84, "magnetic_order": "none"}, "notes_on_the_results": {"notes": ["The free electrons' plasma energy is 4.36 eV (5.0 at 38° from a, 4.1 at 22° from c and 3.9 at 39° from b). The plasmon is given for light polarised in the direction in which the crystal conducts best. That polarisation's ε₁ first rises through zero at 3.67 eV, but with an ε₂ of 10 that is too damped to count as a plasmon. That polarisation has no plasmon up to 24 eV.", "For light polarised in the direction in which the crystal conducts best, the ε₂ of the transitions between bands is already over 1 at 0.3 eV, the lowest energy that is looked at, so no onset is given.", "The absorption of a small sphere of it in water has no strong, clear peak between 0.5 and 5 eV, but rises to 58 μm² per μm³ by 5 eV. The sphere's plasmon needs ε₁ near −3.5 and a small ε₂.", "From 3.54 eV to 8 eV, the highest that is looked at, ε₁ is negative for one polarisation and positive for another, and that is the widest of several such stretches. But to count as hyperbolic it has to be larger in size than ε₂ in both, and no such range is 0.05 eV wide. Within that stretch it comes nearest at 5.52 eV, where ε is −0.75 + 7.1i at 15° from c and 0.74 + 7.0i at 40° from a."]}, "run_times": {"this_property": ["r²SCAN single point with independent-particle optics (9 atoms, 490 k-points, 245-point k-mesh for the optics, 147 bands, k·p interpolation between the k-points): 1.9 min on 16 vCPUs (Intel Xeon)."]}}